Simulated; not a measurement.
{"formula": "NaSi3BO8", "space_group": "P-1", "property": "relaxed structure and ground state", "method": {"name": "revPBE", "program": "dft", "in_general": "The crystal is relaxed with density functional theory in a plane-wave PAW code, using revPBE, a GGA functional, with spin. DFT starts from a learned potential's guess (PET-MAD or PET-OMat) where that lies near the starting structure, and from the starting structure too where the guess goes far. A few collinear magnetic orders are tried wherever a moment survives, and the relaxation keeps the starting symmetry unless such an order lowers it. All this is at 0 K, for perfectly ordered crystals, without zero-point energy, spin–orbit coupling, a Hubbard U or long-range dispersion forces."}, "structure": {"cell": {"a": 6.938, "b": 7.377, "c": 7.608, "alpha": 114.45, "beta": 101.16, "gamma": 106.55}, "sites": [["Na", "2i", 0.1323, 0.2639, 0.2531], ["Si", "2i", 0.2103, 0.8184, 0.1996], ["Si", "2i", 0.3258, 0.8138, 0.604], ["Si", "2i", 0.3574, 0.5628, 0.83], ["B", "2i", 0.2243, 0.1815, 0.8485], ["O", "2i", 0.0063, 0.146, 0.8677], ["O", "2i", 0.2154, 0.7129, 0.3528], ["O", "2i", 0.2147, 0.9563, 0.7362], ["O", "2i", 0.2352, 0.6616, 0.9871], ["O", "2i", 0.2749, 0.3011, 0.7392], ["O", "2i", 0.2793, 0.5908, 0.6239], ["O", "2i", 0.3815, 0.3013, 0.0652], ["O", "2i", 0.4123, 0.0604, 0.3231]], "relaxed_in": "revPBE", "starting_structure": "a measured one from the Crystallography Open Database", "before_relaxation": {"space_group": "P-1", "cell": {"a": 6.808, "b": 7.206, "c": 7.439, "alpha": 115.3, "beta": 100.71, "gamma": 106.94}, "sites": [["Na", "2i", 0.133, 0.2657, 0.2507], ["Si", "2i", 0.2097, 0.8155, 0.1962], ["Si", "2i", 0.3203, 0.8046, 0.601], ["Si", "2i", 0.3544, 0.5492, 0.8202], ["B", "2i", 0.2215, 0.1737, 0.8505], ["O", "2i", 0.0037, 0.144, 0.8714], ["O", "2i", 0.206, 0.7088, 0.3492], ["O", "2i", 0.2116, 0.9438, 0.746], ["O", "2i", 0.2336, 0.651, 0.9812], ["O", "2i", 0.2733, 0.2833, 0.7303], ["O", "2i", 0.2757, 0.5744, 0.6118], ["O", "2i", 0.3829, 0.309, 0.0718], ["O", "2i", 0.4171, 0.0601, 0.3241]]}}, "values": {"volume_Å3_per_atom": 12.21, "density_g_per_cm3": 2.57, "formation_energy_eV_per_atom": -2.492, "band_gap_eV": 5.11, "least_direct_gap_eV": 5.2, "magnetic_order": "none"}, "measured": ["Measured at an unlisted temperature: a = 6.808 Å, b = 7.206 Å, c = 7.439 Å, α = 115.30°, β = 100.71° and γ = 106.94° (Fleet, American Mineralogist 77, 76, 1992; COD 9001401). The relaxed volume is 7.7% larger. In the measured cell, the relaxed fractional coordinates put every atom within 0.14 Å of its measured place."], "notes_on_the_results": {"notes": ["Relaxed NaSi₃BO₈: space group P-1, 26 atoms in the primitive cell, 12.21 Å³ per atom, 2.57 g/cm³", "Neighbours: Na has 8 O at 2.47 to 3.16 Å [2 more O at 3.48 to 3.51 Å]. Si1, Si2 and Si3 have 4 O at 1.61 to 1.67 Å [SiO₄ tetrahedron, angles 103 to 115°]. B has 4 O at 1.46 to 1.51 Å. O1 has 1 B at 1.51 Å, 1 Si at 1.62 Å (B–O–Si 143°) and 2 Na at 2.56 and 2.57 Å. O2, O4 and O8 have 2 Si at 1.63 to 1.65 Å (135 to 158° apart) and 1 Na at 2.87 to 3.16 Å. O3 and O7 have 1 B at 1.49 to 1.50 Å, 1 Si at 1.61 to 1.63 Å (B–O–Si 134 to 144°) and 1 Na at 2.47 to 2.53 Å. O5 has 1 B at 1.46 Å and 1 Si at 1.63 Å (B–O–Si 128°). O6 has 2 Si at 1.66 and 1.67 Å (130° apart) and 1 Na at 2.58 Å. The shortest Si–Si distance is 3.02 Å, Na–B 3.11 Å, Na–Si 3.35 Å and Na–Na 3.76 Å.", "Formation energy: −2.492 eV per atom, from bcc Na (space group Im-3m), Si (space group Fd-3m), α-rhombohedral B (space group R-3m) and O₂ molecules.", "Magnetism: no moments survive from a start with parallel spins.", "Band gap (revPBE): 5.11 eV, indirect, from the zone-boundary point k = (0.5, −0.5, 0) to Γ. The least direct gap is 5.20 eV, at Γ. Here k is in the reciprocal axes of the conventional cell."]}, "run_times": {"this_calculation": ["The learned potential PET-MAD, first guess at the structure, which DFT may not use (26 atoms): 19 s on 4 vCPUs (Intel Xeon).", "revPBE single point, 2 runs (26 atoms): 8 s (36 k-points, spin-polarised) and 8 s (150 k-points) on 16 vCPUs.", "revPBE relaxation (26 atoms, 36 k-points, 7 steps): 10 s on 16 vCPUs (Intel Xeon).", "revPBE single point with band energies, 2 runs (26 atoms, 36 k-points): 6 s (bands at 29 k-points) and 17 s (bands at 125 k-points) on 16 vCPUs (Intel Xeon).", "Together these used 14 vCPU-minutes."]}}